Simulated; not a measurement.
{"formula": "Tl2BaThI8", "space_group": "P2/m", "property": "relaxed structure and formation energy", "method": {"name": "r²SCAN+rVV10", "program": "our DFT code"}, "notes": ["A learned potential took the relaxation's first steps, and DFT finished it. No distortion of lower symmetry was looked for, except any that an order of spins or orbitals brings, so the crystal may be unstable against one.", "The values with spin–orbit coupling rest on a further run, with no atom moved. All the others leave it out. In our tests on ThN and ThTe, the coupling raised the formation energy by 0.01 eV per atom in our DFT code, but by 0.06 and 0.03 in VASP.", "The hull is built from a list of measured and predicted phases of these elements, in the same method. Most of those were relaxed by a learned potential and then loosely by DFT, which in a few left the potential's cell as it was.", "In our tests the cohesive energies of Th to Cm missed by up to 1 eV per atom.", "Without spin–orbit coupling, which lowers free atoms of Tl, Pb, Bi and Po, the cohesive energy is too high.", "A label such as I1 counts that element's sites, in the structure's order.", "Our list of phases has no other structure of this formula, so none was compared.", "Thorium has no stable isotope, so this crystal is radioactive.", "Without spin–orbit coupling, the gap in r²SCAN+rVV10 of a halide of Tl or Pb is typically about 10% too narrow.", "With spin–orbit coupling a gap in r²SCAN+rVV10 is usually too narrow, so it needn't be nearer the real one than the gap without."], "structure": {"cell": {"a": 7.604, "b": 9.837, "c": 7.871, "beta": 91.39}, "sites": [["Tl", "2i", 0, 0.2492, 0], ["Ba", "1g", 0.5, 0, 0.5], ["Th", "1h", 0.5, 0.5, 0.5], ["I", "2m", 0.255, 0, 0.1401], ["I", "2n", 0.294, 0.5, 0.1657], ["I", "4o", 0.2512, 0.2767, 0.6329]], "relaxed_in": "r²SCAN+rVV10", "before_relaxation": {"source": "a calculated one from the Alexandria database", "space_group": "P2/m", "cell": {"a": 7.798, "b": 10.063, "c": 8.192, "beta": 91.75}, "sites": [["Tl", "2i", 0, 0.2457, 0], ["Ba", "1g", 0.5, 0, 0.5], ["Th", "1h", 0.5, 0.5, 0.5], ["I", "2m", 0.2395, 0, 0.1589], ["I", "2n", 0.2877, 0.5, 0.1825], ["I", "4o", 0.2662, 0.2785, 0.6372]]}}, "values": {"formation_energy_eV_per_atom": -1.271, "energy_above_hull_meV_per_atom": 94, "cohesive_energy_eV_per_atom": 3.35, "band_gap_eV": 2.61, "gap_is_direct": false, "least_direct_gap_eV": 2.64, "density_g_per_cm3": 5.06, "volume_Å3_per_atom": 49.05, "magnetic_order": "none", "formation_energy_with_spin_orbit_eV_per_atom": -1.234, "band_gap_with_spin_orbit_eV": 2.5, "least_direct_gap_with_spin_orbit_eV": 2.54, "dimensions_of_bonding": 3, "is_polar": false, "nearest_neighbours_Å": {"Th–I": 3.03, "Tl–I": 3.3, "Ba–I": 3.35}, "neighbours": {"Tl": "6 I (2 at 3.30, 2 at 3.51 and 2 at 3.56 Å) [TlI₆ octahedron, angles 84 to 96°]", "Ba": "6 I (2 at 3.35 and 4 at 3.49 Å) [BaI₆ octahedron, angles 77 to 103°]", "Th": "6 I (2 at 3.03 and 4 at 3.10 Å) [ThI₆ octahedron]", "I1": "2 Tl at 3.30 Å and 1 Ba at 3.35 Å", "I2": "1 Th at 3.03 Å and 2 Tl at 3.56 Å", "I3": "1 Th at 3.10 Å, 1 Ba at 3.49 Å and 1 Tl at 3.51 Å"}, "lowest_mixture_of_other_formulas": [{"formula": "Tl2ThI6", "space_group": "P2_1/c", "share_of_atoms": 0.75, "formation_energy_eV_per_atom": -1.122, "structure_is_from": "Alexandria"}, {"formula": "BaI2", "space_group": "Pnma", "share_of_atoms": 0.25, "formation_energy_eV_per_atom": -2.096, "structure_is_from": "the Materials Project"}], "energy_above_that_mixture_meV_per_atom": 94}, "notes_on_the_results": {"notes": ["Through its 6 I, Tl shares edges with 2 Tl, and corners with 4 Ba and 4 Th. Through its 6 I, Ba shares edges with 2 Th, and corners with 8 Tl. Through its 6 I, Th shares edges with 2 Ba, and corners with 8 Tl.", "The formation energy is relative to hcp Tl, bcc Ba, fcc Th and solid I₂.", "No moments survive from a start with parallel spins.", "The band gap is indirect, from the zone-boundary point k = (0.5, 0.5, 0) to the zone-boundary point k = (0.5, 0, 0). The least direct gap lies at the zone-boundary point k = (0.5, 0, 0). Here k is in the reciprocal axes of the conventional cell."], "on_the_method": {"known_error": "On compounds with a large volume per atom in our tests, it missed measured formation enthalpies by 0.06 eV per atom and volumes by 1.7% on average. Its competing phases and elements may have used any of our builds. Put on one zero, their energies agreed within 0.13 meV per atom in nine of ten, but about one magnetic run in fifty ended in another state."}}, "run_times": {"relaxation_and_ground_state": ["The learned potential PET-MAD, first guess at the structure, which DFT may not use (12 atoms): 11 s on 4 vCPUs (Intel Xeon).", "Our DFT code, r²SCAN+rVV10 single point, 2 runs (12 atoms): 30 s (12 k-points) and 52 s (16 k-points, spin-polarised) on 4 vCPUs (Intel Xeon).", "Our DFT code, r²SCAN+rVV10 relaxation, 3 runs (12 atoms): from 15 s (72 k-points, 2 steps) to 24 s (16 k-points, 10 steps) on 16 vCPUs (Intel Xeon), summing to 61 s.", "Our DFT code, r²SCAN+rVV10 single point with band energies, 2 runs (12 atoms, 16 k-points): 13 s (bands at 29 k-points) and 17 s (bands at 58 k-points) on 16 vCPUs (Intel Xeon).", "Our DFT code, r²SCAN+rVV10+SOC single point with band energies, 2 runs (12 atoms, 12 k-points): 25 s (bands at 13 k-points) and 37 s (with a search for the band edges over many further k-points) on 16 vCPUs (Intel Xeon).", "Together these used 47 vCPU-minutes."]}}